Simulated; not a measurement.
{"formula": "Zn2InPN4", "space_group": "Pmn2_1", "property": "core-level shift in X-ray photoemission", "of": {"line": "P 2p", "reference": "CoP, in space group 62"}, "method": {"name": "r²SCAN without spin–orbit coupling, with a core electron taken out of one atom in a supercell of 64 atoms, and the valence electrons relaxed (ΔSCF). Our own script subtracts the reference crystal's result", "program": "VASP 6.6.1, with our DFT code and pydefect 0.10.1 for a charged supercell's images", "known_error": "In our tests on 31 lines of mostly covalent crystals with a gap and no oxygen or halogen, it missed the measured shifts by 0.3 eV on average, usually too high, and by about 0.9 in diamond, AlN and ZnS, while in ionic oxides most shifts were about 1 eV too high."}, "notes": ["The hole leaves the supercell charged. The screening part includes a correction of +0.42 eV for its periodic images, with the electrons' permittivity of 5.2 to 5.5 that our DFT code gives in r²SCAN.", "Counted from the valence band's top, as the known error's measurements of such crystals are too, a shift tells as much of that top as of the atom's charge. Counted from the Fermi level, as most spectra are, the line would lie higher by up to that top's real distance from the conduction band. The top is r²SCAN's, whose error differs between kinds of state, so a small shift between two crystals with unlike tops may be the functional's.", "A positive shift is a higher binding energy than the reference's. The initial-state part is from the level's depth in the ground state, and the screening part is positive where the hole is screened less well than in the reference. Satellites, vibrations and surfaces are left out.", "The level's depth is from the crystal's own cell, and the screening part from two runs of the supercell with the same settings, with the hole and without. There the hole's atom is a species of its own, and the others may have softer PAW files.", "The reference was calculated at its measured structure.", "The remaining notes are on the crystal's structure and ground state.", "The gap in r²SCAN is typically 20 to 30% too narrow, by our tests."], "values": {"binding_energy_from_the_valence_band_top_eV": 130.88, "binding_energy_shift_eV": 1.38, "initial_state_part_eV": -0.27, "screening_part_eV": 1.65, "counted_from": "the valence band's top", "reference_counted_from": "the Fermi level"}, "structure": {"cell": {"a": 6.389, "b": 5.513, "c": 5.226}, "sites": [["Zn", "4b", 0.2477, 0.1694, 0], ["In", "2a", 0, 0.3476, 0.4986], ["P", "2a", 0, 0.6806, 0.0015], ["N", "2a", 0, 0.3912, 0.9101], ["N", "2a", 0, 0.6958, 0.3169], ["N", "4b", 0.2095, 0.8222, 0.8866]], "relaxed_in": "r²SCAN", "starting_structure": "a calculated one from the Alexandria database"}, "ground_state": {"method": "r²SCAN", "program": "our DFT code", "energy_above_hull_meV_per_atom": 0, "magnetic_order": "none"}, "run_times": {"this_property": ["Our DFT code, r²SCAN DFPT permittivity and Born charges with their ground state (16 atoms, 96 k-points, further k-points of its own for the field's response): 20 s on 16 vCPUs (AMD EPYC).", "pydefect, image-charge correction: 2 s on 4 vCPUs (Intel Xeon).", "Its runs, timed or not, include those on its reference."]}}